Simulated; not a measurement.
{"formula": "C21H16O3", "space_group": "P2_1", "property": "electric field gradients and quadrupole couplings", "method": {"name": "r²SCAN+rVV10", "program": "dft", "known_error": "In our tests on 74 crystals, 83 quadrupole couplings of various elements lay typically 10% from the measured ones, and within 25% four times in five, though small ones can be far off."}, "notes": ["The gradients are for atoms at rest. Vzz is the tensor's principal value of largest size. A coupling is the size of eQVzz/h, for the isotope's tabulated quadrupole moment Q (Stone, IAEA, INDC(NDS)-0833, 2021). A site's number counts its element's sites in the structure's order.", "Our tests had no ²H. Where water or a CH₃, NH₃ or NH₄ group turns, a measured coupling is an average, and can be far smaller.", "The remaining notes are on the crystal's structure and ground state.", "In a crystal of molecules, the gap in r²SCAN+rVV10 was typically 35 to 45% narrower than by G₀W₀ in our tests."], "caution": "Some of these results are doubtful; see the notes after them.", "values": {"sites": {"C1": {"Vzz_1e21_V_per_m2": 0.51, "asymmetry": 0.5}, "C2": {"Vzz_1e21_V_per_m2": 2.87, "asymmetry": 0.27}, "C3": {"Vzz_1e21_V_per_m2": 2.29, "asymmetry": 0.78}, "C4": {"Vzz_1e21_V_per_m2": 2.82, "asymmetry": 0.23}, "C5": {"Vzz_1e21_V_per_m2": 3.46, "asymmetry": 1.0}, "C6": {"Vzz_1e21_V_per_m2": 2.97, "asymmetry": 0.12}, "C7": {"Vzz_1e21_V_per_m2": 3.06, "asymmetry": 0.11}, "C8": {"Vzz_1e21_V_per_m2": 3.0, "asymmetry": 0.11}, "C9": {"Vzz_1e21_V_per_m2": 4.62, "asymmetry": 0.07}, "C10": {"Vzz_1e21_V_per_m2": 2.15, "asymmetry": 0.56}, "C11": {"Vzz_1e21_V_per_m2": 3.06, "asymmetry": 0.06}, "C12": {"Vzz_1e21_V_per_m2": 2.87, "asymmetry": 0.22}, "C13": {"Vzz_1e21_V_per_m2": 2.64, "asymmetry": 0.23}, "C14": {"Vzz_1e21_V_per_m2": 1.49, "asymmetry": 0.67}, "C15": {"Vzz_1e21_V_per_m2": 5.02, "asymmetry": 0.23}, "C16": {"Vzz_1e21_V_per_m2": 3.02, "asymmetry": 0.09}, "C17": {"Vzz_1e21_V_per_m2": 3.65, "asymmetry": 0.1}, "C18": {"Vzz_1e21_V_per_m2": 2.87, "asymmetry": 0.08}, "C19": {"Vzz_1e21_V_per_m2": 3.04, "asymmetry": 0.2}, "C20": {"Vzz_1e21_V_per_m2": 2.97, "asymmetry": 0.17}, "C21": {"Vzz_1e21_V_per_m2": 3.09, "asymmetry": 0.25}, "H1": {"Vzz_1e21_V_per_m2": 2.86, "asymmetry": 0.07, "isotope": "2H", "quadrupole_coupling_size_MHz": 0.198, "highest_NQR_line_MHz": 0.152}, "H2": {"Vzz_1e21_V_per_m2": 2.86, "asymmetry": 0.06, "isotope": "2H", "quadrupole_coupling_size_MHz": 0.198, "highest_NQR_line_MHz": 0.151}, "H3": {"Vzz_1e21_V_per_m2": 2.9, "asymmetry": 0.07, "isotope": "2H", "quadrupole_coupling_size_MHz": 0.2, "highest_NQR_line_MHz": 0.154}, "H4": {"Vzz_1e21_V_per_m2": 2.83, "asymmetry": 0.07, "isotope": "2H", "quadrupole_coupling_size_MHz": 0.195, "highest_NQR_line_MHz": 0.15}, "H5": {"Vzz_1e21_V_per_m2": 2.68, "asymmetry": 0.06, "isotope": "2H", "quadrupole_coupling_size_MHz": 0.186, "highest_NQR_line_MHz": 0.142}, "H6": {"Vzz_1e21_V_per_m2": 2.92, "asymmetry": 0.06, "isotope": "2H", "quadrupole_coupling_size_MHz": 0.201, "highest_NQR_line_MHz": 0.154}, "H7": {"Vzz_1e21_V_per_m2": 2.77, "asymmetry": 0.02, "isotope": "2H", "quadrupole_coupling_size_MHz": 0.191, "highest_NQR_line_MHz": 0.144}, "H8": {"Vzz_1e21_V_per_m2": 2.85, "asymmetry": 0.08, "isotope": "2H", "quadrupole_coupling_size_MHz": 0.197, "highest_NQR_line_MHz": 0.152}, "H9": {"Vzz_1e21_V_per_m2": 2.87, "asymmetry": 0.06, "isotope": "2H", "quadrupole_coupling_size_MHz": 0.198, "highest_NQR_line_MHz": 0.152}, "H10": {"Vzz_1e21_V_per_m2": 2.8, "asymmetry": 0.06, "isotope": "2H", "quadrupole_coupling_size_MHz": 0.193, "highest_NQR_line_MHz": 0.148}, "H11": {"Vzz_1e21_V_per_m2": 2.89, "asymmetry": 0.07, "isotope": "2H", "quadrupole_coupling_size_MHz": 0.2, "highest_NQR_line_MHz": 0.153}, "H12": {"Vzz_1e21_V_per_m2": 2.77, "asymmetry": 0.03, "isotope": "2H", "quadrupole_coupling_size_MHz": 0.192, "highest_NQR_line_MHz": 0.145}, "H13": {"Vzz_1e21_V_per_m2": 2.87, "asymmetry": 0.06, "isotope": "2H", "quadrupole_coupling_size_MHz": 0.198, "highest_NQR_line_MHz": 0.152}, "H14": {"Vzz_1e21_V_per_m2": 2.76, "asymmetry": 0.07, "isotope": "2H", "quadrupole_coupling_size_MHz": 0.19, "highest_NQR_line_MHz": 0.146}, "H15": {"Vzz_1e21_V_per_m2": 2.87, "asymmetry": 0.06, "isotope": "2H", "quadrupole_coupling_size_MHz": 0.199, "highest_NQR_line_MHz": 0.152}, "H16": {"Vzz_1e21_V_per_m2": 2.73, "asymmetry": 0.05, "isotope": "2H", "quadrupole_coupling_size_MHz": 0.189, "highest_NQR_line_MHz": 0.144}, "O1": {"Vzz_1e21_V_per_m2": 14.5, "asymmetry": 0.43, "Vzz_axis": "at 35° to its shortest bond (to C)", "isotope": "17O", "quadrupole_coupling_size_MHz": 8.98, "highest_NQR_line_MHz": 2.6}, "O2": {"Vzz_1e21_V_per_m2": -14.0, "asymmetry": 0.06, "Vzz_axis": "at 90° to its shortest bond (to C)", "isotope": "17O", "quadrupole_coupling_size_MHz": 8.66, "highest_NQR_line_MHz": 2.6}, "O3": {"Vzz_1e21_V_per_m2": -18.0, "asymmetry": 0.3, "Vzz_axis": "at 89° to its shortest bond (to C)", "isotope": "17O", "quadrupole_coupling_size_MHz": 11.1, "highest_NQR_line_MHz": 3.29}}}, "structure": {"cell": {"a": 5.618, "b": 10.519, "c": 12.014, "beta": 94.48}, "sites": [["C", "2a", 0.0009, 0, 0.0858], ["C", "2a", 0.0115, 0.8333, 0.297], ["C", "2a", 0.0198, 0.1028, 0.1742], ["C", "2a", 0.0252, 0.7608, 0.3921], ["C", "2a", 0.0718, 0.057, 0.9743], ["C", "2a", 0.0744, 0.3127, 0.3178], ["C", "2a", 0.1377, 0.794, 0.7474], ["C", "2a", 0.165, 0.6903, 0.8186], ["C", "2a", 0.1626, 0.8832, 0.1065], ["C", "2a", 0.1783, 0.8163, 0.2156], ["C", "2a", 0.2099, 0.6701, 0.4131], ["C", "2a", 0.227, 0.5916, 0.5091], ["C", "2a", 0.2318, 0.1215, 0.2409], ["C", "2a", 0.2514, 0.4481, 0.9475], ["C", "2a", 0.2518, 0.4287, 0.073], ["C", "2a", 0.2586, 0.2252, 0.3126], ["C", "2a", 0.3615, 0.7294, 0.2347], ["C", "2a", 0.3841, 0.6568, 0.3333], ["C", "2a", 0.411, 0.5056, 0.5256], ["C", "2a", 0.4141, 0.9946, 0.5519], ["C", "2a", 0.4276, 0.0685, 0.6464], ["H", "2a", 0.1071, 0.2712, 0.5475], ["H", "2a", 0.0979, 0.3956, 0.3712], ["H", "2a", 0.1309, 0.4022, 0.7172], ["H", "2a", 0.0933, 0.6004, 0.5691], ["H", "2a", 0.1959, 0.3334, 0.0948], ["H", "2a", 0.2827, 0.8614, 0.7454], ["H", "2a", 0.2888, 0.3591, 0.9062], ["H", "2a", 0.3288, 0.6824, 0.8718], ["H", "2a", 0.2698, 0.927, 0.5361], ["H", "2a", 0.2942, 0.062, 0.7068], ["H", "2a", 0.3791, 0.0555, 0.2362], ["H", "2a", 0.3869, 0.5174, 0.9295], ["H", "2a", 0.425, 0.238, 0.3634], ["H", "2a", 0.423, 0.4518, 0.117], ["H", "2a", 0.4247, 0.4453, 0.5991], ["H", "2a", 0.4867, 0.7143, 0.1716], ["O", "2a", 0.0775, 0.5178, 0.1104], ["O", "2a", 0.2367, 0.1278, 0.9619], ["O", "2a", 0.2677, 0.8419, 0.029]], "relaxed_in": "r²SCAN+rVV10", "starting_structure": "a measured one from the Crystallography Open Database"}, "ground_state": {"method": "r²SCAN+rVV10", "program": "dft", "energy_above_hull_meV_per_atom": 189, "magnetic_order": "none"}, "notes_on_the_results": {"notes": ["By Löwdin's projections, O1's p orbital along the axis of Vzz holds 1.28 electrons, and the two across it 1.69 each on average; O2's p orbital along the axis of Vzz holds 1.80 electrons, and the two across it 1.48 each on average; O3's p orbital along the axis of Vzz holds 1.85 electrons, and the two across it 1.43 each on average. These counts move charge from anions to cations, so they compare only between sites with like neighbours, and to about 0.03 electron. In our tests such counts followed large changes of a gradient, but not always those of about 10%.", "Where the asymmetry is near 1, Vzz's sign and axis say little."]}, "run_times": {"this_property": ["r²SCAN+rVV10 single point with electric field gradients (80 atoms, 72 k-points): 53 s on 16 vCPUs (Intel Xeon).", "r²SCAN+rVV10 single point (80 atoms, 72 k-points): 75 s on 16 vCPUs (Intel Xeon).", "Together these used 34 vCPU-minutes."]}}